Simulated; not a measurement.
{"series": "the O 1s line of O that is bonded to three Ga and one Si at an interface, from that of the β-Ga₂O₃ there, by the stack", "what_changes": "the stack, and the atom's own place and strain", "about": "These values are gathered from the members' own records, and the series may have further members that aren't given here. A pair of members is compared in the methods that have both. The methods disagree on it if two put it in opposite orders, each by more than any stated margin, and it's otherwise too close to tell if one is within that margin. Signs are counted likewise. A percentage is null where the mean size is within the margin. Agreement between methods doesn't show that they're right.", "quantities": [{"quantity": "its shift, in eV", "methods_and_checks": ["XPS binding energies by ΔSCF in VASP 6.6.1, with plane waves to 420 eV and PAW potentials, in the screened hybrid HSE06, the meta-GGA r²SCAN and the GGA PBEsol, each self-consistent. A binding energy is the total energy with one core electron taken from one atom, less the ground state's, with the atoms held. The valence electrons relax about the hole. The hole is spherical and has no spin, and the other core electrons are frozen, so there are no multiplets, spin–orbit splittings, satellites or widths. The structures were relaxed beforehand in our DFT code's HSE06. The runs have the one k-point (¼, ¼, ¼). The electron leaves the cell, and the hole's periodic images are removed by this study's own solution of Komsa and Pasquarello's model, with the layers' calculated optical permittivities. That leaves a lone hole at its nearest interface, with the thick layer on each side going on for ever, and with any layer of under 8.5 Å between them as it is. No layer has free carriers. Each binding energy is calculated as a difference from the same line in a gas, and put on an absolute scale by the measured O 1s at 539.9 eV in H₂O (as given in Huang, J. Chem. Theory Comput., 20, 7990, 2024). A shift uses no measured value. The valence edge of β-Ga₂O₃ is its bulk's, at the layer's middle in the clean stack, in each functional's own bands, and a crystal's includes spin–orbit coupling. Its distance from this cell's last filled level is our DFT code's, with r²SCAN's for PBEsol. A measurement from the Fermi level is higher by that level's height over the edge. Against measurements, this study's HSE06 values (r²SCAN's at metals) were off on average by 0.32 eV (28.4%) in 55 shifts of atoms at interfaces or defects (with the right sign in 50 of the 51 of 0.3 eV or more), 0.33 eV (12.1%) in 16 shifts between layers (with the right sign in 16 of the 16 of 0.3 eV or more) and 0.42 eV (42% of a typical shift of 1 eV) in 38 lines counted from another element's or from a metal's Fermi level. Our marks are 25% with nine right signs in ten for each of the first two groups, and 0.5 eV for the third. By those, the first misses. Without GeO₂'s values, whose miss led us to change Ge's PAW file, the first group was 0.29 eV (26.6%) off, and the first misses. 49 more measured values have no calculated one. A measured peak's assignment to a bonding is itself often inferred, and some were measured on another shell, as Ga's and Ge's 3d. Of the shifts in the first two groups, O's 12 were 0.50 eV (32.1%) off. As a test of the frozen core, HSE06's shifts between gas molecules were set against all-electron ΔSCF in PySCF: O 1s was, on average over 15 shifts, 0.02 eV (1%) off. Each value is one atom's, in one small model, and atoms of one bonding differ by a few tenths of an eV in a glass. The core is frozen but for the hole."], "members": [{"member": "O124 in a stack of amorphous SiO₂ on β-Ga₂O₃(-201), 1.0 Å into the β-Ga₂O₃ from interface 1", "note": "In HSE06 the clean stack has filled states on O up to 0.4 eV over the crystal's valence edge, which can take a hole from a defect.", "HSE06": 0.45, "r²SCAN": 0.46, "PBEsol": 0.42}, {"member": "O126 in a stack of amorphous SiO₂ on β-Ga₂O₃(-201), 1.3 Å into the β-Ga₂O₃ from interface 2", "note": "In HSE06 the clean stack has filled states on O up to 0.4 eV over the crystal's valence edge, which can take a hole from a defect.", "HSE06": 1.16, "r²SCAN": 1.15, "PBEsol": 1.07}], "agreement": {"margin": 0.1, "all methods": {"on_each_member's_sign": {"agree": 2, "disagree": 0}, "on_each_pair's_order": {"agree": 1, "disagree": 0}}, "r²SCAN against HSE06": {"on_each_member's_sign": {"agree": 2, "disagree": 0}, "on_each_pair's_order": {"agree": 1, "disagree": 0}, "mean_difference": 0.0, "mean_absolute_difference_as_percent_of_the_mean_size": 1.2, "mean_absolute_difference_in_changes_between_members_as_percent_of_their_mean_size": 2.8}, "PBEsol against HSE06": {"on_each_member's_sign": {"agree": 2, "disagree": 0}, "on_each_pair's_order": {"agree": 1, "disagree": 0}, "mean_difference": -0.06, "mean_absolute_difference_as_percent_of_the_mean_size": 7.5, "mean_absolute_difference_in_changes_between_members_as_percent_of_their_mean_size": 8.5}}}]}